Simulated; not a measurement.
{"step": "Al(CH3CH(CH2)CH3)2(EtCp)* → Al(CH3CH(CH2)CH3)(EtCp)* + CH3CH(CH2)CH3*", "abbreviations": {"CH3CH(CH2)CH3": "isobutyl, C4H9", "EtCp": "ethylcyclopentadienyl, C7H9"}, "face": "RuAl(100)", "about": "Part of a network of reactions for the thermal atomic layer deposition of RuAl on itself. The slab was cut from the crystal at rev-vdW-DF2's lattice (a = 2.993 Å), and is 8.8 Å thick, with its lowest 57% of atoms held and Al outermost. In rev-vdW-DF2 it had the lowest surface energy of 8 endings of 5 low-index faces that aren't polar, each in its smallest cell, at chemical potentials midway between those of the film's equilibria with its two neighbouring solids. In rev-vdW-DF2's tests of this slab with Cl, CO and an adatom, a finer k-mesh than the energies' moved an energy of adsorption by up to 0.02 eV (0.9%), a wider cell (where the site was the same) by 0.02 eV (0.9%), and more held layers by 0.02 eV (1.2%), where the percentages are of those energies' mean size.", "method": "Plane-wave PAW DFT in our DFT code. rev-vdW-DF2 made the structures and vibrations, from starts that learned potentials proposed, and r²SCAN+rVV10, optB88-vdW and RPBE are single points on those structures. optB88-vdW is close kin to rev-vdW-DF2, so their agreement shows little, and RPBE has no dispersion, so it binds large fragments too weakly. A star marks what is adsorbed. Each fragment is alone in its cell on a clean face, where a film that grows is crowded and rough. Energies are electronic, with no zero-point energy unless they say so. The slab is Al72Ru54, with its lowest 72 atoms held, in a cell of 1.61 nm² by 27.5 Å, with a dipole correction. Its k-mesh is 2×2 shifted for structures and 3×3 for energies, which are extrapolated from a Gaussian smearing of 0.2 eV. Each energy had a search for lower electronic states. rev-vdW-DF2's also tested for a magnet, and the other methods have spin only where it found one. Wavenumbers are with the slab held still, so by the reduced mass the stretch of a bond to one of its atoms is too low, by up to about half where that atom is much the lighter. Reactants and products are each at their lowest found, and apart, from runs that aren't among those timed here. Free molecules and solids were relaxed in rev-vdW-DF2 too, in cells and meshes of their own, and each method has one cutoff for them and the slab. Atoms count as bonded within 1.22 times the sum of their covalent radii plus 0.1 Å, and hollows of different stacking aren't told apart.", "search": "The learned potential PET-MAD began 18 scans and 40 guesses with the bonds half made, and refined the lowest, which it also tried at 24 other places. Another learned potential climbed from 32 copies of the lowest tops. DFT tried 2 of the lowest paths, and a lower one may exist. Moves between sites and conformers are taken to be faster than the step. One calculator jumped between all these structures, which is the likely cause of any warning on its trajectory's energy.", "known_errors": ["Against 15 barriers of small molecules on Ru, Rh, Ir and NiAl, derived from measurements (three are those of functionals that match molecular beams, one of them RPBE), the mean absolute error was 0.41 eV (46% of the mean size) in rev-vdW-DF2, 0.50 (55%) in r²SCAN+rVV10, 0.35 (39%) in optB88-vdW and 0.16 (18%) in RPBE. On average rev-vdW-DF2 put the 7 from the gas 0.56 eV (77%) too low, the 5 splittings on the surface 0.29 eV (31%) too low and the 3 recombinations 0.28 eV (22%) too high. In rev-vdW-DF2, 29 differences between them of over 0.2 eV (0.87 on average) were 58% off, and 86% had the right sign. So rev-vdW-DF2 missed our pass mark (0.2 eV and 25%, with differences under 50% off and 85% right in sign). RPBE met it. Trends between faces are barely tested. No measured case had a halogen, a precursor or a large ligand, or was on Mo or a silicide.", "In all 26 whole reactions that were checked against tabulated enthalpies (of metal halides, carbonyls and RuO₄), all four methods put the way from the gaseous precursor to the film too far uphill, by a mean 1.6 to 1.9 eV a molecule (47% to 57% of the mean size). Their spread doesn't show this error, and how it's shared among the steps is unknown.", "A random 162 steps were searched again on PET-MAD alone, about three times as hard and from another seed. In rev-vdW-DF2 its top was over 0.1 eV lower (about 14% of a typical barrier) in 24, and that much higher in 11. Only 10 of the lower ones were converged saddles that lead to the products, and those were at most 0.5 eV lower.", "As a test of the program alone, VASP made r²SCAN+rVV10 single points on the same structures for 1099 steps of smaller fragments without spin. Its barriers differed from our DFT code's by a mean 0.004 eV (0.6% of their mean size), and by at most 0.03."], "outcome": "The top is a saddle that was converged on DFT's forces, with a negative curvature along its mode. DFT relaxations from its two sides gave the structures before and after it. Those could stop at 0.05 eV/Å, so either may be a shelf and no true minimum.", "top_above_the_reactants_eV": {"rev-vdW-DF2": 0.44, "r²SCAN+rVV10": 0.41, "optB88-vdW": 0.48, "RPBE": 0.61, "range": "0.20 eV, 41% of their mean size (0.07 eV without RPBE)"}, "top_above_the_free_molecule_eV": {"rev-vdW-DF2": -1.55, "r²SCAN+rVV10": -1.46, "optB88-vdW": -1.63, "RPBE": 0.69, "range": "2.32 eV, 174% of their mean size (0.17 eV without RPBE)", "signs": "differ, but only by RPBE's"}, "reaction_energy_eV": {"rev-vdW-DF2": -0.02, "r²SCAN+rVV10": 0.03, "optB88-vdW": 0.02, "RPBE": -0.12, "range": "0.15 eV, of values near zero (0.05 eV without RPBE)", "signs": "too near zero to tell"}, "rates": {"about": "By transition-state theory, at kT/h over the highest in free energy of the top and the two sides, with no tunnelling, diffusion or count of equivalent paths. Where two fragments meet, a constant is per site, and is to be multiplied by both coverages. The adsorbate's atoms vibrate harmonically on a rigid slab, with imaginary modes and those under 50 cm⁻¹ raised to that, which understates the entropy of what is loosely bound.", "°C": [200, 300, 400], "forward": {"rev-vdW-DF2_zero_point_change_to_the_top_eV": 0.01, "rev-vdW-DF2_prefactor_over_the_top_at_300_°C_per_s": "3.0e+11", "log10_rate_constant_per_s": {"rev-vdW-DF2": [6.7, 7.5, 8.1], "r²SCAN+rVV10": [7.0, 7.8, 8.3], "optB88-vdW": [6.2, 7.1, 7.8], "RPBE": [4.9, 6.1, 6.9], "range": [2.1, 1.7, 1.4], "range_without_RPBE": [0.8, 0.7, 0.5]}}, "backward": {"rev-vdW-DF2_zero_point_change_to_the_top_eV": 0.04, "rev-vdW-DF2_prefactor_over_the_top_at_300_°C_per_s": "4.8e+11", "log10_rate_constant_per_s": {"rev-vdW-DF2": [6.5, 7.4, 8.0], "r²SCAN+rVV10": [7.3, 8.0, 8.6], "optB88-vdW": [6.4, 7.3, 8.0], "RPBE": [3.6, 5.0, 6.0], "range": [3.7, 3.0, 2.6], "range_without_RPBE": [0.9, 0.7, 0.6]}}, "from_the_gas": {"about": "Of an ideal gas that is trapped at every collision, and then either leaves or takes this step, on 15 sites a nm².", "collisions_per_site_and_s_at_10_Pa": [5300.0, 4800.0, 4400.0], "log10_chance_per_collision": {"rev-vdW-DF2": [0.0, 0.0, 0.0], "r²SCAN+rVV10": [0.0, 0.0, 0.0], "optB88-vdW": [0.0, 0.0, 0.0], "RPBE": [-15.8, -14.6, -13.6], "range": [15.8, 14.6, 13.6], "range_without_RPBE": [0.0, 0.0, 0.0]}}}, "in_rev-vdW-DF2": {"apart": {"Al(CH3CH(CH2)CH3)2(EtCp)*": "Al to 3 Al and 1 Ru; C to 1 Al (×4)", "Al(CH3CH(CH2)CH3)(EtCp)*": "Al to 4 Al and 1 Ru; C to 1 Al (×3)", "CH3CH(CH2)CH3*": "C to 1 Al"}, "along_the_path": {"before": {"eV_against_the_top_on_the_structures_mesh": -0.02, "parting_Al1–C2_Å": 2.24, "bonded": "Al to 4 Al and 1 Ru; C to 1 Al (×4)"}, "top": {"eV_against_the_top_on_the_structures_mesh": 0.0, "parting_Al1–C2_Å": 2.55, "bonded": "Al to 4 Al and 1 Ru; C to 1 Al (×4)"}, "after": {"eV_against_the_top_on_the_structures_mesh": -0.07, "parting_Al1–C2_Å": 3.24, "bonded": "Al to 4 Al and 1 Ru; C to 1 Al (×4)"}}, "at_the_top": {"bonds_to_the_slab_Å": {"Al1–Ru(s)": [2.63], "Al1–Al(s)": [2.65, 2.67, 2.69, 2.8], "C2–Al(s)": [2.15], "C36–Al(s)": [2.38], "C38–Al(s)": [2.13], "C40–Al(s)": [2.08]}, "own_bonds_Å": {"C2–C5": 1.54, "C5–C7": 1.53, "C5–C11": 1.53, "Al1–C15": 2.04, "C15–C18": 1.54, "C18–C20": 1.54, "C18–C24": 1.53, "C28–C32": 1.53, "C32–C35": 1.5, "Al1–C36": 2.13, "C35–C36": 1.51, "Al1–C38": 2.42, "C36–C38": 1.58, "C38–C40": 1.58, "C35–C42": 1.37, "C40–C42": 1.47}, "bader_charge_e": -1.84, "bader_charges_e": {"Al1": 1.98, "C2": -0.75, "C5": 0.08, "C7": 0.01, "C11": 0.02, "C15": -0.63, "C18": 0.09, "C20": 0.02, "C24": 0.01, "C28": 0.02, "C32": 0.05, "C35": -0.12, "C36": -0.78, "C38": -0.68, "C40": -0.52, "C42": -0.15}, "work_function_eV": {"clean": 3.39, "with_it": 3.34}, "d_band_centre_of_the_bonded_atoms_when_clean_eV": -1.23, "largest_move_of_a_slab_atom_Å": 0.29, "wavenumbers_cm-1": "47i 53 55 63 74 81 87 95 107 113 130 148 154 160 162 186 204 210 219 237 250 256 260 279 293 298 316 358 367 375 386 412 424 441 492 503 541 574 595 605 627 710 747 787 801 806 821 842 876 894 900 907 925 927 934 943 944 974 992 995 1014 1019 1044 1045 1058 1067 1131 1145 1146 1157 1160 1175 1194 1202 1207 1212 1242 1252 1293 1299 1301 1308 1328 1335 1339 1357 1359 1361 1369 1399 1401 1416 1421 1427 1432 1441 1444 1444 1446 1447 1451 1525 2795 2805 2818 2858 2879 2881 2893 2896 2898 2910 2921 2922 2924 2941 2955 2958 2961 2982 2983 2987 2988 2990 2995 2995 2996 3006 3064", "structure_Å": "Al1 0.00 0.00 1.68; C2 -0.04 2.46 2.35; H3 -1.10 2.39 2.65; H4 0.05 3.52 2.03; C5 0.85 2.38 3.61; H6 0.84 1.35 4.02; C7 2.31 2.74 3.31; H8 2.38 3.78 2.93; H9 2.73 2.08 2.54; H10 2.93 2.67 4.21; C11 0.30 3.28 4.71; H12 0.29 4.33 4.37; H13 0.91 3.23 5.63; H14 -0.74 3.01 4.97; C15 -1.46 -0.12 3.10; H16 -1.21 0.73 3.77; H17 -2.41 0.22 2.63; C18 -1.80 -1.31 4.02; H19 -0.86 -1.69 4.46; C20 -2.68 -0.84 5.19; H21 -2.91 -1.66 5.87; H22 -2.19 -0.04 5.76; H23 -3.63 -0.43 4.80; C24 -2.49 -2.46 3.30; H25 -1.88 -2.84 2.47; H26 -3.45 -2.12 2.87; H27 -2.70 -3.30 3.98; C28 5.58 -1.22 3.52; H29 6.31 -0.50 3.91; H30 6.05 -1.72 2.65; H31 5.41 -1.98 4.29; C32 4.28 -0.52 3.12; H33 3.85 -0.01 4.00; H34 4.50 0.30 2.41; C35 3.21 -1.41 2.55; C36 1.81 -0.90 2.36; H37 1.57 -0.37 3.31; C38 0.92 -2.19 2.13; H39 0.26 -2.35 2.99; C40 1.95 -3.38 2.08; H41 1.66 -4.21 2.76; C42 3.23 -2.78 2.46; H43 4.12 -3.38 2.69; Ru(s) -0.02 0.02 -0.96; Al(s) 0.04 2.24 0.22; Al(s) 2.18 -0.04 0.17; Al(s) -2.24 0.01 0.00; Al(s) 0.07 -2.23 0.18; Al(s) 2.09 -4.16 0.16"}}, "notes": ["Whatever has over nine atoms other than H is in a wider cell than the rest. Each energy is taken against its own cell's clean slab.", "No barrier was sought between the gas and its adsorbed state."], "notes_on_the_results": {"doubts": ["Al(CH3CH(CH2)CH3)2(EtCp)* has a ring that lies on the slab, and holds its Al by only one carbon, so it's well on the way to splitting."]}, "run_times": ["a search for a fragment's poses with the learned potential PET-MAD (169 atoms): 1,998 s on 16 vCPUs (Intel Xeon).", "a search for a step's saddles with the learned potential PET-MAD (169 atoms): 2,703 s on 16 vCPUs (AMD EPYC).", "rev-vdW-DF2 search for a saddle and its ends in our DFT code, with the learned potential PET-MAD choosing the steps, 2 runs (169 atoms): 494 to 890 s each on 16 vCPUs (AMD EPYC).", "rev-vdW-DF2 relaxation of a slab in our DFT code (126 atoms): 84 s on 16 vCPUs (AMD EPYC).", "rev-vdW-DF2 single point on a slab in our DFT code, with a search for lower electronic states, 3 runs (126 to 169 atoms): 52 to 442 s each on 16 vCPUs (AMD EPYC).", "r²SCAN+rVV10 single point on a slab in our DFT code, with a search for lower electronic states, 2 runs (126 to 169 atoms): 288 to 325 s each on 16 vCPUs (AMD EPYC).", "optB88-vdW single point on a slab in our DFT code, with a search for lower electronic states, 2 runs (126 to 169 atoms): 88 to 91 s each on 16 vCPUs (AMD EPYC).", "RPBE single point on a slab in our DFT code, with a search for lower electronic states, 2 runs (126 to 169 atoms): 63 s each on 16 vCPUs (AMD EPYC).", "searches for saddles and their ends with a learned potential, and not DFT (169 atoms): 16 s on one shared H100.", "rev-vdW-DF2 force constants of an adsorbate by finite differences in our DFT code, 8 runs (169 atoms): 928 to 3,454 s each on 16 vCPUs (AMD EPYC, Intel Xeon)."]}